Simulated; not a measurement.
{"formula": "Ba4Bi2O", "space_group": "I4mm", "property": "surface energy and band edges", "of": {"face": "(1 0 3)", "terminations": ["half a plane of Ba, with Ba at 0.15 Å beneath it as cut", "half a plane of Ba, with Bi at 1.66 Å beneath it as cut"]}, "method": {"name": "r²SCAN+rVV10 on a slab", "program": "dft"}, "notes": ["Those differ slightly, which adds to the error of any difference between the runs, and can by itself fail a check.", "The cut leaves half of one plane on each side, and a face that ends in a whole plane can have very different values.", "The cut breaks 13.2 Ba–Bi (3.66 to 3.80 Å) and 2.3 Ba–O (2.65 to 2.70 Å) bonds per nm², for the two new faces together.", "The slab's two sides differ, so its energy and stress are their means, and any pair of numbers is in the order of the terminations.", "The slab is bare and stoichiometric. A learned potential (PET-OMat) chose its cut.", "The values leave out spin–orbit coupling.", "The remaining notes are on the crystal's structure and ground state.", "The ground state's two gaps alone don't show whether spin–orbit coupling has inverted the bands.", "Without spin–orbit coupling, the gap in r²SCAN+rVV10 of a compound of Pb, Bi or Po can be far wider than the real one, as it is in PbTe and Bi₂Te₃.", "With spin–orbit coupling a gap in r²SCAN+rVV10 is usually too narrow, unless the bands are inverted, so it needn't be nearer the real one than the gap without."], "caution": "Some of these results are doubtful; see the notes after them.", "values": {"mean_surface_energy_J_per_m2": null, "ionisation_energy_eV": null, "electron_affinity_eV": null}, "structure": {"cell": {"a": 5.26, "c": 18.766}, "sites": [["Ba", "2a", 0, 0, 0], ["Ba", "2a", 0, 0, 0.3436], ["Ba", "4b", 0, 0.5, 0.1632], ["Bi", "2a", 0, 0, 0.5276], ["Bi", "2a", 0, 0, 0.8023], ["O", "2a", 0, 0, 0.144]], "relaxed_in": "r²SCAN+rVV10", "starting_structure": "a calculated one from the Materials Project", "slab": {"atoms": 84, "thickness_A": 24.2, "surface_cell": {"a": 10.52, "b": 12.54, "gamma": 102.1}}}, "ground_state": {"method": "r²SCAN+rVV10", "program": "dft", "energy_above_hull_meV_per_atom": 0, "magnetic_order": "none"}, "notes_on_the_results": {"notes": ["As cut, the slab has an electric field inside, from a polar cut or from charge that passes between its sides, and it wasn't relaxed. Another termination of this face needn't have one. Such a field tilts a slab's levels, and makes its energy depend on its thickness. So its figures are unreliable, and none is given as a value."], "on_the_method": {"known_error": "None applies, since it gives no value."}}, "run_times": {"this_property": ["The learned potential PET-OMat, first guess at the structure, which DFT may not use (7 atoms): 7 s on 4 vCPUs (Intel Xeon).", "The learned potential PET-OMat, screening and relaxations of candidate slabs, 5 runs (at most 128 atoms): from 43 s (1 face) to 2.2 min (13 faces) on 16 vCPUs (AMD EPYC), summing to 5.6 min.", "r²SCAN+rVV10 single point, 25 runs: from 11 s (14 atoms, 81 k-points) to 13 min (84 atoms, 30 k-points, cell with vacuum) on 16 vCPUs (AMD EPYC), summing to 50 min.", "r²SCAN+rVV10 single point, 6 runs: from 14 s (7 atoms, 144 k-points) to 54 s (7 atoms, 120 k-points) on 4 vCPUs, summing to 3.3 min.", "r²SCAN+rVV10 single point (21 atoms, 121 k-points, cell with vacuum): 75 s on 16 vCPUs (AMD EPYC).", "r²SCAN+rVV10 relaxation in a fixed cell, 7 runs (cell with vacuum): from 32 s (28 atoms, 9 k-points, 5 steps) to 2.7 min (42 atoms, 21 k-points, 7 steps) on 16 vCPUs (AMD EPYC), summing to 11 min.", "r²SCAN+rVV10 single point with band energies, 3 runs (cell with vacuum): from 1.8 min (42 atoms, 12 k-points, bands at 17 k-points) to 5.5 min (84 atoms, 6 k-points, bands at 12 k-points) on 16 vCPUs (AMD EPYC), summing to 12 min.", "r²SCAN+rVV10 single point with band energies, 2 runs (7 atoms, bands at 1 k-point): 12 s (64 k-points) and 15 s (75 k-points) on 4 vCPUs.", "HSE06 single point with band energies (7 atoms, 75 k-points, bands at 1 k-point): 18 s on 16 vCPUs (AMD EPYC).", "HSE06 single point, 2 runs (28 atoms, cell with vacuum): 16 min (6 k-points) and 39 min (8 k-points) on 16 vCPUs (AMD EPYC).", "HSE06 single point (56 atoms, 4 k-points, cell with vacuum): 43 min on 32 vCPUs (AMD EPYC).", "Together these used 59 vCPU-hours.", "These runs were for 7 cuts of its faces together."]}}